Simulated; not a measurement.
{"formula": "Ti5Si3B", "space_group": "P6_3/mcm", "property": "optical response and colour of a metal", "method": {"name": "r²SCAN", "program": "dft", "known_error": "In our tests on 21 metals, its reflectance near 633 nm missed the measured one by 4 percentage points in the median, but by 19 to 28 in copper, TiN and AuAl₂, and in an earlier test by 38 in VN."}, "notes": ["The spectrum is that of independent particles, without local fields or spin–orbit coupling. The free electrons' damping isn't calculated, but taken as 0.1 eV. The transitions between bands are smeared by 0.1 eV, and their lifetimes, which would smooth peaks and dips, are left out.", "A reflectance is a flat surface's at normal incidence, and the colour is that of its mirror reflection in daylight. They and ε are means over polarisations. The film is free-standing and has that mean ε, and the sunlight is AM1.5G. The sphere is far smaller than the wavelength, and a value for a range is a mean over photon energy.", "The lowest plasmon is taken as the first energy at which ε₁ rises through zero with an ε₂ under 2, or under 5 if that zero is sharp. The strongest peak of energy loss can lie far higher. Over 8 eV ε₁ often grazes zero, so the plasmon can be many eV wide, and another zero could have counted. Its energy hasn't been tested against measurement."], "structure": {"cell": {"a": 7.519, "c": 5.126}, "sites": [["Ti", "4d", "1/3", "2/3", 0], ["Ti", "6g", 0.2449, 0, 0.25], ["Si", "6g", 0.6012, 0, 0.25], ["B", "2b", 0, 0, 0]], "relaxed_in": "r²SCAN", "starting_structure": "a calculated one from the Open Quantum Materials Database"}, "values": {"unscreened_plasma_energy_of_free_electrons_eV": 3.02, "least_unscreened_plasma_energy_over_polarisations_eV": 2.39, "polarisation_of_plasmon_and_onset": "along c", "lowest_plasmon_eV": 18.37, "interband_onset_eV": null, "reflectance_percent": {"450 nm": 48, "550 nm": 51, "633 nm": 51, "650 nm": 51}, "permittivity_at_633_nm": {"ε1": 5.9, "ε2": 21}, "interband_ε2": {"0.5 eV": 40, "0.75 eV": 34, "1 eV": 30, "1.25 eV": 18, "1.5 eV": 17, "2 eV": 21, "3 eV": 12, "5 eV": 11}, "colour_CIELAB": {"L*": 77, "a*": -3, "b*": 3, "C*": 4}, "sunlight_absorbed_by_an_opaque_piece_percent": 47, "daylight_through_a_10_nm_film_percent": 22, "width_of_hyperbolic_range_eV": 0.0, "absorption_of_a_small_sphere_in_water_um2_per_um3": {"400 to 700 nm": 14, "700 to 1350 nm": 5.6}, "mean_interband_ε2_from_800_to_2500_nm": 27}, "ground_state": {"method": "r²SCAN", "program": "dft", "energy_above_hull_meV_per_atom": 33, "magnetic_order": "none"}, "notes_on_the_results": {"notes": ["The free electrons' plasma energy is 3.02 eV (2.4 across c and 4.0 along c). The plasmon is given for light polarised along c, where the crystal conducts best. That polarisation's ε₁ first rises through zero at 1.21 eV, but with an ε₂ of 23 that is too damped to count as a plasmon. The lowest zero that is sharp, or has little loss, is the plasmon at 18.37 eV.", "Up to 8 eV, the mean ε₂ of the transitions between bands has local peaks of 22 at 1.8 eV and 12 at 5.2 eV. For light polarised along c, the ε₂ of the transitions between bands is already over 1 at 0.3 eV, the lowest energy that is looked at, so no onset is given. A clear window, in which it stays under 1 just above the plasmon, is looked for only where the plasmon lies under 5 eV.", "At 633 nm, depending on the polarisation, it reflects 49% across c and 53% along c, a contrast of 4 points.", "Between 0.5 and 5 eV, a small sphere of it in water absorbs with its most prominent peak at 1.32 eV, where its cross-section for each volume is 7.0 μm² per μm³ and ε is 3.7 + 15i for the polarisation that absorbs most. By 5 eV that cross-section has risen further, to 35. The sphere's plasmon needs ε₁ near −3.5 and a small ε₂.", "From 2.31 eV to 3.23 eV, ε₁ is negative for one polarisation and positive for another, and that is the widest of several such stretches. But to count as hyperbolic it has to be larger in size than ε₂ in both, and no such range is 0.05 eV wide. Within that stretch it comes nearest at 2.91 eV, where ε is 3.4 + 12i across c and −3.3 + 13i along c."]}, "run_times": {"this_property": ["r²SCAN single point with independent-particle optics (18 atoms, 324 k-points, 205 bands, k·p interpolation between the k-points): 2.5 min on 4 vCPUs (AMD EPYC)."]}}